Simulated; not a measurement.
{"formula": "Mg", "space_group": "I4/mmm", "property": "Bader charges", "method": {"name": "r²SCAN, with Bader's analysis of the density", "program": "our DFT code", "known_error": "In our tests on over 100 crystals, our DFT code's and VASP's mean charges of an element differed by 0.01 e in the median, and by about 0.3 e at most, in perchlorates, where our DFT code's match a calculation with all the electrons."}, "notes": ["A Bader charge is not an oxidation state: in a salt it's usually smaller, and in an alloy it also counts how the atoms share the space.", "Our own script averages the atoms' charges, and gives any maximum of the density on a bond between two like atoms of a non-metal or metalloid to those atoms.", "Electrons between the atoms, as in an electride, count as an atom's unless the density has a maximum there.", "The remaining notes are on the crystal's structure and ground state.", "A real form can lie above another if it is made at high pressure or temperature. DFT can also misrank two forms, as r²SCAN puts rutile above anatase, and hcp Co above bcc."], "values": {"mean_charges_e": {"Mg": 0.0}, "mean_basin_volumes_Å3": {"Mg": 22.5}}, "structure": {"cell": {"a": 3.614, "c": 3.448}, "sites": [["Mg", "2a", 0, 0, 0]], "relaxed_in": "r²SCAN", "starting_structure": "a calculated one from the Materials Project"}, "ground_state": {"method": "r²SCAN", "program": "our DFT code", "energy_above_hull_meV_per_atom": 27, "magnetic_order": "none"}, "notes_on_the_results": {"notes": ["The remaining notes are on the crystal's structure and ground state.", "Another structure of this formula, a measured one (COD 9012001) in space group P6_3/mmc, lies 27 meV per atom below the crystal."]}, "run_times": {"this_property": ["Our DFT code, r²SCAN single point with Bader charges (1 atom, 21×21×21 k-mesh): 5 s on 4 vCPUs (AMD EPYC)."]}}